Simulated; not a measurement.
{"formula": "Cr2NiRu", "space_group": "I4/mmm", "property": "optical response and colour of a metal", "method": {"name": "r²SCAN", "program": "dft", "known_error": "In our tests on 21 metals, its reflectance near 633 nm missed the measured one by 4 percentage points in the median, but by 19 to 28 in copper, TiN and AuAl₂, and in an earlier test by 38 in VN."}, "notes": ["The spectrum is that of independent particles, without local fields or spin–orbit coupling. The free electrons' damping isn't calculated, but taken as 0.1 eV. The transitions between bands are smeared by 0.1 eV, and their lifetimes, which would smooth peaks and dips, are left out.", "A reflectance is a flat surface's at normal incidence, and the colour is that of its mirror reflection in daylight. They and ε are means over polarisations. The film is free-standing and has that mean ε, and the sunlight is AM1.5G. The sphere is far smaller than the wavelength, and a value for a range is a mean over photon energy. The dip is the lowest clear local minimum from 390 to 750 nm, and its place is only rough.", "These are the figures of the magnetic order that is given, and can change much with that order. The plasma energy and colour can be far off if the moments are false.", "The lowest plasmon is taken as the first energy at which ε₁ rises through zero with an ε₂ under 2, or under 5 if that zero is sharp. The strongest peak of energy loss can lie far higher. Over 8 eV ε₁ often grazes zero, so the plasmon can be many eV wide, and another zero could have counted. Its energy hasn't been tested against measurement.", "The remaining notes are on the crystal's structure and ground state.", "r²SCAN puts the magnetic metals Cr, Fe and Co too low in energy beside many of their compounds, so one that has been made can seem unstable, most of all where that element is among its competing phases.", "r²SCAN can give a metal moments that are too large, or that the real one lacks, and can choose the wrong order.", "r²SCAN's large moments on Cr made several metals' volumes over 5% too large in our tests."], "values": {"unscreened_plasma_energy_of_free_electrons_eV": 4.5, "least_unscreened_plasma_energy_over_polarisations_eV": 3.72, "polarisation_of_plasmon_and_onset": "across c", "lowest_plasmon_eV": 11.24, "interband_onset_eV": null, "reflectance_percent": {"450 nm": 59, "550 nm": 63, "633 nm": 60, "650 nm": 59}, "permittivity_at_633_nm": {"ε1": 0.6, "ε2": 30}, "dip_in_reflectance": {"wavelength_nm": 480, "reflectance_percent": 58}, "interband_ε2": {"0.5 eV": 122, "0.75 eV": 68, "1 eV": 53, "1.25 eV": 48, "1.5 eV": 37, "2 eV": 30, "3 eV": 27, "5 eV": 8.5}, "colour_CIELAB": {"L*": 83, "a*": -1, "b*": 2, "C*": 3}, "sunlight_absorbed_by_an_opaque_piece_percent": 33, "daylight_through_a_10_nm_film_percent": 14, "width_of_hyperbolic_range_eV": 0.0, "absorption_of_a_small_sphere_in_water_um2_per_um3": {"400 to 700 nm": 9.6, "700 to 1350 nm": 3.5}, "mean_interband_ε2_from_800_to_2500_nm": 61}, "structure": {"cell": {"a": 3.716, "c": 7.218}, "sites": [["Cr", "4d", 0, 0.5, 0.25], ["Ni", "2a", 0, 0, 0], ["Ru", "2b", 0, 0, 0.5]], "relaxed_in": "r²SCAN", "starting_structure": "a calculated one from the Alexandria database"}, "ground_state": {"method": "r²SCAN", "program": "dft", "energy_above_hull_meV_per_atom": 83, "magnetic_order": "antiferromagnetic"}, "notes_on_the_results": {"notes": ["The free electrons' plasma energy is 4.50 eV (4.8 across c and 3.7 along c). The plasmon is given for light polarised across c, where the crystal conducts best. That polarisation's ε₁ first rises through zero at 1.86 eV, but with an ε₂ of 28 that is too damped to count as a plasmon. The lowest zero that is sharp, or has little loss, is the plasmon at 11.24 eV.", "For light polarised across c, the ε₂ of the transitions between bands is already over 1 at 0.3 eV, the lowest energy that is looked at, so no onset is given. A clear window, in which it stays under 1 just above the plasmon, is looked for only where the plasmon lies under 5 eV.", "At 633 nm, by axis, ε is 2.6 + 30i across c and −3.5 + 28i along c. Depending on the polarisation, it reflects 59% across c and 61% along c, a contrast of 2 points.", "The absorption of a small sphere of it in water has no strong, clear peak between 0.5 and 5 eV, but rises to 57 μm² per μm³ by 5 eV. The sphere's plasmon needs ε₁ near −3.5 and a small ε₂.", "From 2.45 eV to 2.84 eV, ε₁ is negative for one polarisation and positive for another, and that is the widest of several such stretches. But to count as hyperbolic it has to be larger in size than ε₂ in both, and no such range is 0.05 eV wide. Within that stretch it comes nearest at 2.64 eV, where ε is −2.5 + 25i across c and 1.8 + 24i along c."]}, "run_times": {"this_property": ["r²SCAN single point with independent-particle optics (8 atoms, 968 k-points, 484-point k-mesh for the optics, 137 bands, k·p interpolation between the k-points, spin-polarised): 1.8 min on 4 vCPUs (AMD EPYC)."]}}